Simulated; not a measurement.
{"formula": "Sr2Zn2Sn3", "space_group": "Cmcm", "property": "orbital make-up of the electronic states", "method": {"name": "r²SCAN, with Löwdin's projections of the states", "program": "our DFT code", "known_error": "In our tests on 61 crystals, our DFT code and VASP agreed within 0.05 eV on a centre and 1 point on a share nine times in ten, but another choice of orbitals often changes a share by 10 to 60% of itself, and typically moves a centre by 0.1 eV, or by 0.3 for an early metal's d and 0.7 for a metal's p."}, "notes": ["Our DFT code projects the states on free atoms' orbitals, made orthogonal by Löwdin's method, and our own script averages over energy, so counts and shares are approximate.", "A shell's centre is the mean energy of the middle 80% of its filled states, over all its element's atoms, and its marks are the means around their 10% and 90% points. Its count includes its share of the bonds, so a formally empty shell has one too.", "In our tests against measurement (in arXiv:1505.05245 and arXiv:2007.11150), r²SCAN put the d states of Zn and Cd 1.6 to 3.2 eV too high.", "Energies are from the Fermi level, and states are counted down to −17 eV. A shell may have gaps between its marks, so its centre is a mean and needn't be a level. Weight in a distant band can pull a mark far out, and the centre too.", "Densities of states are of both spins, and are converged to about 5%, except beside narrow peaks and in dips. Those at the Fermi level are averaged over about 0.1 eV, so beside a steep edge they take in its tail.", "The rest of the states lies in shells that aren't named, such as most elements' outer s, or in no orbital, as between the atoms. Most metals' empty p shells aren't projected on, so their neighbours' counts and shares take in part of that weight.", "The empty d shell of Sr is projected on for the shares, and not for the counts.", "The d shell of Sr is wide enough to take in part of the neighbours' states, so its weight at the Fermi level can be too high.", "These states are calculated without spin–orbit coupling, which would split Sn 5p."], "structure": {"cell": {"a": 5.056, "b": 20.478, "c": 7.282}, "sites": [["Sr", "4c", 0, 0.0475, 0.25], ["Sr", "4c", 0, 0.8409, 0.25], ["Zn", "8f", 0, 0.307, 0.5681], ["Sn", "4c", 0, 0.2222, 0.25], ["Sn", "8f", 0, 0.4327, 0.0564]], "relaxed_in": "r²SCAN", "starting_structure": "a calculated one from the Alexandria database"}, "values": {"filled_shells": {"Zn 3d": {"electrons_per_atom": 10.0, "centre_eV": -7.82, "lower_mark_eV": -8.1, "upper_mark_eV": -7.5}, "Sn 5s": {"electrons_per_atom": 1.6, "centre_eV": -7.61, "lower_mark_eV": -9.5, "upper_mark_eV": -3.5}, "Sn 5p": {"electrons_per_atom": 3.6, "centre_eV": -2.52, "lower_mark_eV": -6.0, "upper_mark_eV": -0.8}}, "states_at_the_fermi_level_per_eV_per_atom": 0.27, "mean_states_per_eV_per_atom_in_ranges_from_the_fermi_level": {"−1.5 to 0 eV": 0.36, "−0.3 to 0 eV": 0.29, "0 to 0.3 eV": 0.28, "0 to 1.5 eV": 0.4}, "shares_at_the_fermi_level_percent": {"Sn 5p": 45, "Sr 4d": 29, "Sn 5s": 4, "Zn 3d": 1, "the rest": 21}, "states_at_the_fermi_level_per_eV_per_atom_of_its_element": {"Sr 4d": 0.28, "Zn 3d": 0.008, "Sn 5s": 0.026, "Sn 5p": 0.29}}, "ground_state": {"method": "r²SCAN", "program": "our DFT code", "energy_above_hull_meV_per_atom": 66, "magnetic_order": "none"}, "notes_on_the_results": {"notes": ["Within 1.5 eV of the Fermi level the density of states, per eV and atom and averaged over about 0.1 eV, is highest (0.71) at the lower end of that range. Within 1.5 eV of the Fermi level it is lowest (0.22) at −0.35 eV."]}, "run_times": {"this_property": ["Our DFT code, r²SCAN single point with density of states, 2 runs (14 atoms, 245 k-points, 1,764-point k-mesh for the density of states): 50 to 55 s each on 16 vCPUs (AMD EPYC).", "Of these, the runs added for the analysis of the shells (methods run: r²SCAN) used 13 vCPU-minutes.", "Of these, the runs added for the analysis of the Fermi level (methods run: r²SCAN) used 15 vCPU-minutes.", "A calculation may also rest on runs that weren't added for it."]}}